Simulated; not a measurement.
{"formula": "CsH2PO4", "space_group": "P2_1/m", "property": "the elastic constants, and the bulk, shear and Young's moduli", "method": {"name": "small strains, starting from the crystal as relaxed in revTPSS", "program": "VASP 6.6.1", "run_in": "revTPSS", "as_run": ["VASP strained the relaxed crystal, in revTPSS."], "by_quantity": ["bulk modulus: revTPSS, Hill's mean"], "in_general": "The cell is strained slightly along each independent direction, its atoms are relaxed, and the elastic constants are read from the stresses, in the ground state's own method and magnetic order. The moduli are Hill's means for a dense polycrystal at 0 K. They say how a perfect crystal gives at first, and nothing of when it yields or breaks. Our DFT code, VASP or ABINIT gives the forces and stresses, and our own scripts fit the constants to them. Outside our DFT code they also relax the atoms, and they correct VASP's stress for its cutoff.", "caveats": ["In the real crystal, the H of each of the shortest hydrogen bonds lies in one of two places at random. Here it lies midway between them."]}, "notes": ["VASP strained the relaxed crystal, in revTPSS."], "caution": "Some of these results are doubtful; see the notes after them.", "structure": {"cell": {"a": 4.988, "b": 6.402, "c": 8.102, "beta": 109.46}, "sites": [["Cs", "2e", 0.4573, 0.25, 0.7328], ["H", "2a", 0, 0, 0], ["H", "2e", 0.6851, 0.25, 0.3443], ["P", "2e", 0.0347, 0.25, 0.2302], ["O", "2e", 0.353, 0.25, 0.3201], ["O", "2e", 0.8989, 0.25, 0.3825], ["O", "4f", 0.0802, 0.5505, 0.88]], "relaxed_in": "revTPSS", "starting_structure": "a calculated one from the Materials Project"}, "values": {"bulk_modulus_in_GPa": 19, "shear_modulus_in_GPa": 9, "Young's_modulus_in_GPa": 22}, "notes_on_the_results": {"notes": ["Elastic constants in GPa (atoms relaxed under strains of about 1%, x along a and y in the plane of a and b): C₁₁ = 77.1, C₁₂ = 6.6, C₁₃ = 8.4, C₂₂ = 26.2, C₂₃ = 14.1, C₃₃ = 26.2, C₄₄ = 9.9, C₅₅ = 5.4, C₆₆ = 4.8, C₁₅ = 2.5, C₂₅ = 0.0, C₃₅ = 1.7, C₄₆ = −2.7.", "A polycrystal, by Hill's mean: bulk modulus 19.4 GPa, shear modulus 8.6 GPa, Young's modulus 22.5 GPa, Poisson's ratio 0.31. The crystal is so anisotropic that the mean is only a rough guide, since Reuss's and Voigt's bounds put the shear modulus between 6.5 and 10.7 GPa."]}, "run_times": {"this_calculation": ["The learned potential PET-OMat, finite-difference Hessian to precondition DFT's relaxation, 9 runs (16 atoms): 12 to 18 s each on 4 vCPUs (AMD EPYC), summing to 2.5 min.", "VASP, revTPSS relaxation in a fixed cell for the elastic constants, 9 runs (16 atoms, 72 k-points): from 2.6 min (3 steps) to 16 min (14 steps) on 16 vCPUs, summing to 62 min.", "Together these used 17 vCPU-hours."]}}